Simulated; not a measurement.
{"material": "P6₃/mmc V₂AlC(0001) on Pm-3m VTc(111)", "family": "joints between two conductors", "design": {"substrate": "VTc", "film": "V2AlC", "fit": 1}, "method": "One abrupt interface between two stoichiometric slabs in vacuum, at 0 K, with the film strained to the substrate. Each crystal was relaxed beforehand in r²SCAN+rVV10 in VASP. The learned potential PET-MAD ranked its faces and endings, and with D3 chose the arrangement, and but for a ferromagnet set the film's thinning and inner displacements and each slab's far face, which DFT holds as they are. r²SCAN+rVV10 in our DFT code (PAW, 480 eV, dipole correction) relaxed up to 6 Å on each side of the interface, and the same atoms of each slab alone, for up to three pairs of endings. The values are those of the pair with the highest work of separation less what its two cuts cost in the potential.", "check_against_measurements": {"summary": "The works were compared with published values for 30 pairs. The 6 pairs of solid elements, whose values rest on estimated surface energies, were 0.27 J/m² off (root mean square), but the 24 of a metal on a carbide, nitride or boride, mostly measured as liquid drops and then raised by 28% (the median by which the solid metals' calculated surface energies exceed their liquids' measured surface tensions), were 1.3 J/m² too high on average, and their differences hardly beat predicting none (1.15 against 1.26 J/m²). The work functions of 41 faces, nearly all of elements, were 0.31 eV off, and 0.11 eV too low on average. Works between other compounds, and the distance, are unchecked. About a fifth of the library was added after this comparison: most of its magnets, ordered alloys and semimetals, every crystal of over 24 atoms, and those with Pr, Nd or a noble gas.", "properties": {"work of separation": {"bar": "missed, with an error in a change of 1.18 J/m², against a bar of 0.45 and 1.44 for predicting no change", "least_change_taken_as_resolved": "1.45 J/m²"}, "contact potential": {"bar": "missed, with an error in a change of 0.41 eV, against a bar of 0.30 and 0.82 for predicting no change", "least_change_taken_as_resolved": "0.45 eV"}}}, "known_limit": "Where a line on other endings gives only their values, their warnings weren't printed. Such an ending may have a field, charge in its bands, next to no gap or rearranged atoms, as about half of those in a test of junctions did.", "warnings": ["Nothing tests whether the two crystals would react, or whether this interface could be grown. Other faces, endings or oxygen contents can give very different values."], "substrate": {"formula": "VTc", "space_group": "Pm-3m", "lattice_lengths_A": [3.003, 3.003, 3.003], "face": "(111)", "cells_in_the_ending": 1, "outer_planes_before_relaxing": "Tc, V at 0.9 Å, Tc at 1.7 Å, V at 2.6 Å", "bare_work_function_eV": 4.17}, "film": {"formula": "V2AlC", "space_group": "P6_3/mmc", "lattice_lengths_A": [2.88, 2.88, 13.097], "face": "(0001)", "cells_in_the_ending": 1, "outer_planes_before_relaxing": "V, C at 1.1 Å, V at 2.3 Å", "bare_work_function_eV": 4.98}, "fit": "9 cells of V₂AlC(0001) on 4 of VTc(111), with [2-1-10] along [10-1], in 62.5 Å² and 128 atoms; the film is strained by −1.7% and −1.7% in the plane and +1.0% along its normal", "values": {"work_of_separation_J_per_m2": 5.03, "shortest_distance_across_A": 2.26, "contact_potential_eV": 0.81}, "standard_errors": {}, "definitions": {"work_of_separation_J_per_m2": "The energy to part the interface into two relaxed slabs, with the film still strained.", "shortest_distance_across_A": "The shortest distance between an atom of the substrate and one of the film.", "contact_potential_eV": "The film's work function less the substrate's, on the bare faces that join."}, "search": ["the learned potential PET-MAD, with D3's dispersion, relaxed 64 placings of 4 pairs of endings, and has a work of separation of 5.77 J/m² for this one", "VTc ends, before relaxing and in one cell of its face, in Tc, V at 0.9 Å, Tc at 1.7 Å, V at 2.6 Å", "V₂AlC ends, before relaxing and in one cell of its face, in V, C at 1.1 Å, V at 2.3 Å"], "other_endings": ["in the same DFT with VTc ending in V, Tc at 0.9 Å, V at 1.7 Å, Tc at 2.6 Å, which ranks 0.21 J/m² behind: contact potential +0.98 eV and work of separation 4.81 J/m²"], "bonding": "shortest distance across 2.26 Å (V–Tc, the film's atom first); contacts within 1.17 times their covalent radii and 0.7 Å of both atoms' shortest: V–Tc 19.2 per nm² at 2.26–2.91 Å, V–V 4.8 per nm² at 2.75 Å", "structure": {"cell_A": [[8.494, 0.0, 0.0], [-4.247, 7.356, 0.0], [0.0, 0.0, 38.4]], "symbols": "V Tc V Tc V Tc V Tc V Tc V Tc V Tc V Tc V Tc V Tc V Tc V Tc V Tc V Tc V Tc V Tc V Tc V Tc V Tc V Tc V Tc V Tc V Tc V Tc V Tc V Tc V Tc V Tc Al V C V Al V C V Al V C V Al V C V Al V C V Al V C V Al V C V Al V C V Al V C V Al V C V Al V C V Al V C V Al V C V Al V C V Al V C V Al V C V Al V C V Al V C V", "substrate_atoms": 56, "positions_from_the_learned_potential_A": [[0.0, 2.45, 7.31], [2.12, 1.23, 8.05], [-4.25, 7.36, 8.75], [-0.0, 2.45, 9.68], [2.12, 1.23, 10.57], [4.25, 7.36, 11.39], [0.0, 2.45, 12.26], [2.12, 1.23, 13.11], [4.24, 7.35, 13.98], [-0.01, 2.46, 14.83], [2.13, 1.23, 15.59], [4.22, 7.34, 16.54], [0.04, 2.44, 17.38], [2.12, 1.22, 17.97], [-2.12, 6.13, 7.31], [-0.0, 4.9, 8.05], [-2.12, 3.68, 8.75], [-2.12, 6.13, 9.68], [-0.0, 4.9, 10.57], [6.37, 3.68, 11.39], [-2.12, 6.13, 12.26], [-0.0, 4.9, 13.11], [-2.12, 3.68, 14.0], [-2.12, 6.12, 14.83], [0.0, 4.91, 15.67], [-2.12, 3.68, 16.65], [-2.12, 6.17, 17.38], [0.01, 4.91, 18.04], [4.25, 2.45, 7.31], [6.37, 1.23, 8.05], [0.0, 7.36, 8.75], [4.25, 2.45, 9.68], [6.37, 1.23, 10.57], [-0.0, 7.36, 11.39], [4.25, 2.45, 12.26], [6.37, 1.23, 13.11], [0.01, 7.35, 13.98], [4.26, 2.46, 14.83], [6.37, 1.23, 15.67], [0.03, 7.34, 16.54], [4.21, 2.43, 17.38], [6.38, 1.23, 18.04], [2.13, 6.13, 7.31], [4.25, 4.9, 8.05], [2.13, 3.68, 8.75], [2.12, 6.13, 9.68], [4.25, 4.9, 10.57], [2.12, 3.68, 11.39], [2.12, 6.13, 12.26], [4.25, 4.9, 13.11], [2.12, 3.69, 13.98], [2.12, 6.13, 14.83], [4.25, 4.91, 15.67], [2.13, 3.71, 16.54], [2.13, 6.13, 17.55], [4.25, 4.91, 18.04], [-0.69, 1.24, 31.09], [6.39, 0.42, 28.88], [6.39, 2.06, 27.74], [-0.69, 1.24, 26.59], [6.39, 0.42, 24.42], [-0.64, 1.26, 22.26], [6.39, 2.06, 21.17], [6.39, 0.39, 20.13], [2.14, 1.24, 31.09], [0.73, 0.42, 28.88], [0.73, 2.06, 27.74], [2.14, 1.24, 26.59], [0.73, 0.42, 24.42], [2.15, 1.24, 22.15], [0.73, 2.06, 21.01], [0.7, 0.41, 19.84], [4.98, 1.24, 31.09], [3.56, 0.42, 28.88], [3.56, 2.06, 27.74], [4.98, 1.24, 26.59], [3.56, 0.42, 24.42], [4.93, 1.26, 22.26], [3.56, 2.06, 21.01], [3.59, 0.41, 19.83], [-3.52, 6.15, 31.09], [3.56, 5.33, 28.88], [3.56, 6.96, 27.74], [-3.52, 6.15, 26.59], [3.56, 5.33, 24.42], [-3.48, 6.17, 22.26], [3.59, 6.98, 21.18], [3.53, 5.34, 20.13], [-0.69, 6.15, 31.09], [-2.1, 5.33, 28.88], [-2.1, 6.96, 27.74], [-0.69, 6.15, 26.59], [-2.1, 5.33, 24.42], [-0.73, 6.17, 22.26], [-2.1, 6.96, 21.01], [-2.1, 5.28, 19.95], [2.14, 6.15, 31.09], [0.73, 5.33, 28.88], [0.73, 6.96, 27.74], [2.14, 6.15, 26.59], [0.73, 5.33, 24.42], [2.14, 6.15, 22.34], [0.69, 6.98, 21.17], [0.75, 5.34, 20.13], [-2.1, 3.69, 31.09], [4.98, 2.88, 28.88], [4.97, 4.51, 27.74], [-2.1, 3.69, 26.59], [4.97, 2.87, 24.42], [-2.1, 3.69, 22.28], [4.98, 4.51, 21.17], [5.02, 2.9, 19.95], [0.73, 3.69, 31.09], [-0.69, 2.88, 28.88], [-0.69, 4.51, 27.74], [0.73, 3.69, 26.59], [-0.69, 2.87, 24.42], [0.73, 3.64, 22.26], [-0.69, 4.51, 21.17], [-0.73, 2.9, 19.95], [3.56, 3.69, 31.09], [2.14, 2.88, 28.88], [2.14, 4.51, 27.74], [3.56, 3.69, 26.59], [2.14, 2.87, 24.42], [3.56, 3.64, 22.26], [2.14, 4.47, 21.17], [2.14, 2.91, 19.83]], "relaxed_positions_A": [[0.0, 2.45, 7.31], [2.12, 1.23, 8.05], [-4.25, 7.36, 8.75], [-0.0, 2.45, 9.68], [2.12, 1.23, 10.57], [4.25, 7.36, 11.39], [0.0, 2.45, 12.26], [2.12, 1.23, 13.16], [4.23, 7.36, 13.99], [-0.02, 2.47, 14.86], [2.11, 1.23, 15.64], [4.22, 7.37, 16.59], [0.02, 2.44, 17.44], [2.12, 1.23, 18.06], [-2.12, 6.13, 7.31], [-0.0, 4.9, 8.05], [-2.12, 3.68, 8.75], [-2.12, 6.13, 9.68], [-0.0, 4.9, 10.57], [6.37, 3.68, 11.39], [-2.12, 6.13, 12.26], [-0.01, 4.91, 13.15], [-2.13, 3.68, 14.02], [-2.13, 6.12, 14.86], [0.01, 4.92, 15.7], [-2.14, 3.69, 16.73], [-2.14, 6.19, 17.45], [-0.02, 4.93, 18.11], [4.25, 2.45, 7.31], [6.37, 1.23, 8.05], [0.0, 7.36, 8.75], [4.25, 2.45, 9.68], [6.37, 1.23, 10.57], [-0.0, 7.36, 11.39], [4.25, 2.45, 12.26], [6.36, 1.23, 13.15], [-0.0, 7.36, 13.98], [4.26, 2.47, 14.86], [6.36, 1.21, 15.7], [-0.01, 7.36, 16.58], [4.19, 2.44, 17.45], [6.34, 1.24, 18.11], [2.13, 6.13, 7.31], [4.25, 4.9, 8.05], [2.13, 3.68, 8.75], [2.12, 6.13, 9.68], [4.25, 4.9, 10.57], [2.12, 3.68, 11.39], [2.12, 6.13, 12.26], [4.24, 4.91, 13.14], [2.12, 3.69, 13.99], [2.11, 6.14, 14.86], [4.22, 4.92, 15.7], [2.11, 3.7, 16.59], [2.12, 6.14, 17.66], [4.24, 4.91, 18.1], [-0.7, 1.24, 31.18], [6.38, 0.42, 28.97], [6.38, 2.06, 27.83], [-0.7, 1.24, 26.68], [6.38, 0.42, 24.52], [-0.67, 1.26, 22.35], [6.38, 2.07, 21.26], [6.38, 0.4, 20.2], [2.13, 1.24, 31.18], [0.72, 0.42, 28.97], [0.72, 2.06, 27.83], [2.13, 1.24, 26.68], [0.72, 0.42, 24.52], [2.13, 1.24, 22.24], [0.71, 2.06, 21.1], [0.68, 0.4, 19.92], [4.97, 1.24, 31.18], [3.55, 0.42, 28.97], [3.55, 2.06, 27.83], [4.97, 1.24, 26.68], [3.55, 0.42, 24.52], [4.92, 1.26, 22.35], [3.55, 2.06, 21.09], [3.59, 0.4, 19.91], [-3.53, 6.15, 31.18], [3.55, 5.33, 28.97], [3.55, 6.96, 27.83], [-3.53, 6.15, 26.68], [3.55, 5.32, 24.52], [-3.5, 6.16, 22.35], [3.57, 6.98, 21.26], [3.53, 5.34, 20.2], [-0.7, 6.15, 31.18], [-2.11, 5.33, 28.97], [-2.11, 6.96, 27.83], [-0.7, 6.15, 26.68], [-2.11, 5.32, 24.52], [-0.74, 6.17, 22.35], [-2.12, 6.96, 21.09], [-2.12, 5.27, 20.03], [2.13, 6.15, 31.18], [0.72, 5.33, 28.97], [0.72, 6.96, 27.83], [2.13, 6.15, 26.68], [0.72, 5.32, 24.52], [2.13, 6.14, 22.42], [0.69, 6.98, 21.26], [0.73, 5.34, 20.2], [-2.11, 3.69, 31.18], [4.97, 2.87, 28.97], [4.96, 4.51, 27.83], [-2.11, 3.69, 26.68], [4.96, 2.87, 24.52], [-2.12, 3.7, 22.37], [4.97, 4.51, 21.26], [5.01, 2.9, 20.03], [0.72, 3.69, 31.18], [-0.7, 2.87, 28.97], [-0.7, 4.51, 27.83], [0.72, 3.69, 26.68], [-0.7, 2.87, 24.52], [0.71, 3.65, 22.35], [-0.71, 4.51, 21.26], [-0.75, 2.9, 20.04], [3.55, 3.69, 31.18], [2.13, 2.87, 28.97], [2.13, 4.51, 27.83], [3.55, 3.69, 26.68], [2.13, 2.87, 24.52], [3.55, 3.66, 22.35], [2.13, 4.48, 21.26], [2.13, 2.92, 19.91]], "largest_force_eV_per_A": 0.043}, "run_times": ["structure search with the learned potential PET-MAD and D3 (128 atoms): 193 s on 16 vCPUs (AMD EPYC).", "r²SCAN+rVV10 relaxation of a slab in our DFT code, 5 runs (56 to 128 atoms): 41 to 167 s each on 16 vCPUs (AMD EPYC).", "r²SCAN+rVV10 single point of a slab in our DFT code, 5 runs (56 to 128 atoms): 39 to 270 s each on 16 vCPUs (AMD EPYC, Intel Xeon)."]}